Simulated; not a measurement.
{"formula": "ScTi2Pd2In3", "space_group": "Amm2", "property": "magnetic moments under pressure", "method": {"name": "r²SCAN, from cells of slightly less and more volume with the shape and atoms relaxed, at 0 K", "program": "dft", "known_error": "In our tests of r²SCAN on three strongly magnetic metals, the net moment's fall with pressure was within 12% of the measured one in two of them, but three times too small in YFe₂, and in 29 crystals whose d ln m/d ln V was 1 or more, another meta-GGA found no magnetic order in half, and typically differed by a factor of two in the rest."}, "notes": ["The remaining notes are on the crystal's structure and ground state.", "r²SCAN can give a metal moments that are too large, or that the real one lacks, and can choose the wrong order."], "structure": {"cell": {"a": 3.151, "b": 12.81, "c": 7.453}, "sites": [["Sc", "2a", 0, 0, 0], ["Ti", "4d", 0, 0.2037, 0.3789], ["Pd", "4e", 0.5, 0.1679, 0.0843], ["In", "2b", 0.5, 0, 0.3536], ["In", "4e", 0.5, 0.1218, 0.7022]], "relaxed_in": "r²SCAN", "starting_structure": "a calculated one from the Open Quantum Materials Database"}, "values": {"log_moment_slope_with_log_volume": 2.26, "hydrostatic_bulk_modulus_GPa": 107}, "ground_state": {"method": "r²SCAN", "program": "dft", "energy_above_hull_meV_per_atom": 33, "magnetic_order": "antiferromagnetic"}, "notes_on_the_results": {"notes": ["With 2% less and more volume (steps of 0.02 in ln V), and the shape and atoms relaxed, in the same magnetic order, the pressure changes by +2.24 and −2.03 GPa, which is a bulk modulus of 107 GPa. Each 1% of volume changes a by 0.45%, b by 0.27% and c by 0.27%.", "The integral of the spin density's size, which is 0.24 μB per atom, changes by −4.26% when squeezed and by +4.77% when stretched, so d ln m/d ln V is 2.26."]}, "run_times": {"this_property": ["r²SCAN relaxation in a fixed cell, 6 runs (8 atoms, 576 k-points, spin-polarised): from 28 s (2 steps) to 2.7 min (3 steps) on 16 vCPUs, summing to 7.8 min."]}}